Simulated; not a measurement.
{"formula": "CsCoRe2O8", "space_group": "C2/m", "property": "effective masses", "method": {"name": "r²SCAN+U without spin–orbit coupling or phonons, as the bare bands' conductivity masses, averaged over each edge's carriers at 300 K", "program": "The DFT code and BoltzTraP2 26.3.1"}, "notes": ["A carrier's mass is the harmonic mean over directions.", "The distance to the next band is the least at one k-point, among the states within 0.1 eV of the edge.", "A density-of-states mass is that of one band with both spins which would hold as many carriers.", "Spin–orbit coupling on its heavy atoms can change the masses markedly.", "The moments are held in their order, which a real crystal may have lost at 300 K. Another order, even of nearly the same energy, can halve or double a heavy mass.", "Values are capped at 50 mₑ. A heavier mass is only rough, and the interpolation's noise can make it far too light.", "These masses can depend strongly on the U, and with the same U two codes differed by a quarter in one of our tests. Real carriers in such a crystal may hop as small polarons, which are left out.", "Coordinates of k are in the reciprocal axes of the conventional cell.", "The remaining notes are on the crystal's structure and ground state.", "In our tests on oxides, the gap in r²SCAN with a U missed measured ones by 0.5 eV on average, and was about as often too wide as too narrow.", "r²SCAN+U can choose the wrong magnetic order, or give one to a crystal that really has none."], "caution": "Some of these results are doubtful; see the notes after them.", "values": {"electron_mass_mₑ": 3.7, "electron_masses_by_direction_mₑ": {"along a": 1.7, "along b": 8.4, "normal to the ab plane": 11}, "electron_density_of_states_mass_mₑ": 3.9, "effective_density_of_conduction_states_at_300_K_per_cm3": 2e+20, "conduction_bottom_at": "zone-boundary point k = (1, 0, 0)", "distance_to_the_next_conduction_band_of_its_spin_eV": 0.0, "distance_to_the_conduction_bottom_of_the_other_spin_eV": 0.05, "hole_mass_mₑ": 4.6, "hole_masses_by_direction_mₑ": {"along b": 2.8, "along a": 3.4, "normal to the ab plane": "over 50"}, "hole_density_of_states_mass_mₑ": 3.4, "effective_density_of_valence_states_at_300_K_per_cm3": 1.6e+20, "valence_top_at": "zone-boundary point k = (1, 0, −0.5)", "distance_to_the_next_valence_band_of_its_spin_eV": 0.05, "distance_to_the_valence_top_of_the_other_spin_eV": 1.23}, "structure": {"cell": {"a": 9.269, "b": 5.898, "c": 8.427, "beta": 95.03}, "sites": [["Cs", "2a", 0, 0, 0], ["Co", "2c", 0, 0, 0.5], ["Re", "4i", 0.369, 0, 0.7], ["O", "4i", 0.2142, 0, 0.5692], ["O", "4i", 0.3231, 0, 0.8954], ["O", "8j", 0.0293, 0.2573, 0.33]], "relaxed_in": "r²SCAN+U (U = 2.3 eV on Co)", "starting_structure": "a calculated one from the Alexandria database"}, "ground_state": {"method": "r²SCAN+U", "program": "dft", "energy_above_hull_meV_per_atom": 62, "magnetic_order": "ferromagnetic", "kind_of_order_is_decided_in_this_method": false}, "notes_on_the_results": {"notes": ["The valence band comes within 0.02 eV of its top at the zone-boundary point k = (1, 0, 0) too.", "Holes, whose edge lies at the zone-boundary point k = (1, 0, −0.5): 2.77 mₑ along b, 3.40 along a and 1300 normal to the ab plane, with a harmonic mean of 4.57. Their band comes within 0.02 eV of that edge at the zone-boundary point k = (1, 0, 0), where the gap counts as direct. Their density-of-states mass, that of one band with both spins which would hold as many carriers as all their valleys do, is 3.38 mₑ. At the edge's own wavevector, the next band of its spin lies 0.19 eV lower. Among the states within 0.1 eV of the edge, that vertical distance falls to about 0.05 eV. The other spin's edge lies about 1.23 eV lower.", "The remaining notes are on the crystal's structure and ground state.", "The magnetic order is undecided, since the lowest states are too close to rank with confidence."], "on_the_method": {"known_error": "We have no test on magnets or on bands as narrow as its electrons' and holes', whose masses depend strongly on the functional and the U, and whose real carriers often hop as small polarons."}}, "run_times": {"this_property": ["r²SCAN+U single point with band energies, 6 runs (12 atoms, 196 k-points, spin-polarised): from 20 s (bands at 1 k-point) to 69 s (bands at 320 k-points) on 16 vCPUs (Intel Xeon), summing to 4.0 min.", "BoltzTraP2, band interpolation and Boltzmann transport (12 atoms, 11 bands, 551 irreducible k-points): 8 s on 4 vCPUs (Intel Xeon).", "Together these used 64 vCPU-minutes."]}}